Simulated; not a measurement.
{"formula": "K2S2", "space_group": "P-62m", "property": "quasiparticle band gap", "method": {"name": "G₀W₀ from r²SCAN, without phonons or spin–orbit coupling", "program": "dft", "known_error": "In our tests on 44 semiconductors without heavy atoms, none an oxide, G₀W₀ from r²SCAN missed the measured band gap by 0.15 eV on average, and was more often too wide."}, "notes": ["Excitons absorb light below this gap: by some tens of meV in a covalent semiconductor, by up to several tenths of an eV in an oxide, and by 1 to 4 eV where molecular ions or separate groups, such as NO₂⁻ or VO₄³⁻, hold them.", "The DFT code gives the quasiparticle levels, and our own scripts extrapolate them in plane waves and k-points and interpolate them onto a denser mesh of k-points."], "caution": "Some of these results are doubtful; see the notes after them.", "structure": {"cell": {"a": 8.45, "c": 5.779}, "sites": [["K", "3f", 0.3074, 0, 0], ["K", "3g", 0.6422, 0, 0.5], ["S", "2e", 0, 0, 0.3164], ["S", "4h", "1/3", "2/3", 0.185]], "relaxed_in": "r²SCAN+rVV10", "starting_structure": "a calculated one from the Materials Project"}, "values": {"band_gap_eV": 4.04, "gap_type": "indirect", "valence_top_at": "Γ", "conduction_bottom_at": "A", "least_direct_gap_eV": 4.44, "least_direct_gap_at": "A", "numerical_error_eV": 0.05, "quasiparticle_weight_at_valence_top": 0.79, "quasiparticle_weight_at_conduction_bottom": 0.81, "gap_between_the_same_states_in_r²SCAN_eV": 1.78, "gap_between_the_same_states_with_bare_exchange_eV": 8.9}, "ground_state": {"method": "r²SCAN+rVV10", "program": "dft", "energy_above_hull_meV_per_atom": 0, "band_gap_eV": 1.74, "magnetic_order": "none"}, "notes_on_the_results": {"notes": ["G₀W₀ starts from r²SCAN without rVV10, whose gap on this structure is 1.78 eV.", "On 36 k-points, with the screening and the empty bands cut off at 100 eV, G₀W₀'s gap is an unconverged 3.93 eV. Extrapolating the mesh, from 16 and 36 points, changes that by 0.00 eV. Extrapolating the basis, by runs with harder PAW files and cutoffs of up to 260 eV on a coarser mesh, and by a remainder that is fitted to higher cutoffs in small cells, changes it by +0.11 eV. The numerical error is about ±0.05 eV, mostly from the basis.", "G₀W₀ more than doubles r²SCAN's gap, so it depends more than usual on that start. In our tests on 14 such crystals, a start from HSE06 gave 0.1 to 1.3 eV more, with a median of 0.45."]}, "run_times": {"this_property": ["G₀W₀@r²SCAN quasiparticle energies with their ground state, 4 runs (12 atoms): from 20 s (2 k-points, 857 bands, 100 eV screening cutoff) to 1.9 min (16 k-points, 857 bands, 100 eV screening cutoff) on 4 vCPUs (Intel Xeon), summing to 4.0 min.", "G₀W₀@r²SCAN quasiparticle energies with their ground state, 2 runs (12 atoms): 28 s (36 k-points, 857 bands, 100 eV screening cutoff) and 33 s (2 k-points, 3,447 bands, 260 eV screening cutoff) on 16 vCPUs (AMD EPYC).", "r²SCAN+rVV10 single point with band energies (12 atoms, 36 k-points, bands at 8 k-points): 15 s on 4 vCPUs (Intel Xeon).", "Together these used 33 vCPU-minutes."]}}